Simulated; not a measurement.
{"step": "C2H6* → C2H5* + H*", "face": "RuAl(110)", "about": "Part of a network of reactions for the thermal atomic layer deposition of RuAl on itself. The slab was cut from the crystal at rev-vdW-DF2's lattice (a = 2.993 Å), and is 6.3 Å thick, with its lowest 50% of atoms held and Al and Ru outermost. In rev-vdW-DF2 its surface energy is 42% above that of the lowest face that was tried, (100), at chemical potentials midway between those of the film's equilibria with its two neighbouring solids. In rev-vdW-DF2's tests of this slab with Cl, CO and an adatom, a finer k-mesh than the energies' moved an energy of adsorption by up to 0.007 eV (0.4%), a wider cell (where the site was the same) by 0.01 eV (0.6%), and more held layers by 0.05 eV (2.7%), where the percentages are of those energies' mean size. The clean slab has no moment in rev-vdW-DF2, but r²SCAN+rVV10 has a magnetic state that is 1 meV an atom lower, which isn't used.", "method": "Plane-wave PAW DFT in our DFT code. rev-vdW-DF2 made the structures and vibrations, from starts that learned potentials proposed, and r²SCAN+rVV10, optB88-vdW and RPBE are single points on those structures. optB88-vdW is close kin to rev-vdW-DF2, so their agreement shows little, and RPBE has no dispersion, so it binds large fragments too weakly. A star marks what is adsorbed. Each fragment is alone in its cell on a clean face, where a film that grows is crowded and rough. Energies are electronic, with no zero-point energy unless they say so. The slab is Al32Ru32, with its lowest 32 atoms held, in a cell of 1.01 nm² by 25 Å, with a dipole correction. Its k-mesh is 2×2 shifted for structures and 3×3 for energies, which are extrapolated from a Gaussian smearing of 0.2 eV. Each energy had a search for lower electronic states. rev-vdW-DF2's also tested for a magnet, and the other methods have spin only where it found one. Wavenumbers are with the slab held still, so by the reduced mass the stretch of a bond to one of its atoms is too low, by up to about half where that atom is much the lighter. Reactants and products are each at their lowest found, and apart, from runs that aren't among those timed here. Free molecules and solids were relaxed in rev-vdW-DF2 too, in cells and meshes of their own, and each method has one cutoff for them and the slab. Atoms count as bonded within 1.22 times the sum of their covalent radii plus 0.1 Å, and hollows of different stacking aren't told apart.", "search": "The learned potential PET-MAD began 18 scans and 40 guesses with the bonds half made, and refined the lowest, which it also tried at 24 other places. Another learned potential climbed from 32 copies of the lowest tops. DFT tried 3 of the lowest paths, and a lower one may exist. Moves between sites and conformers are taken to be faster than the step. One calculator jumped between all these structures, which is the likely cause of any warning on its trajectory's energy.", "known_errors": ["Against 15 barriers of small molecules on Ru, Rh, Ir and NiAl, derived from measurements (three are those of functionals that match molecular beams, one of them RPBE), the mean absolute error was 0.41 eV (46% of the mean size) in rev-vdW-DF2, 0.50 (55%) in r²SCAN+rVV10, 0.35 (39%) in optB88-vdW and 0.16 (18%) in RPBE. On average rev-vdW-DF2 put the 7 from the gas 0.56 eV (77%) too low, the 5 splittings on the surface 0.29 eV (31%) too low and the 3 recombinations 0.28 eV (22%) too high. In rev-vdW-DF2, 29 differences between them of over 0.2 eV (0.87 on average) were 58% off, and 86% had the right sign. So rev-vdW-DF2 missed our pass mark (0.2 eV and 25%, with differences under 50% off and 85% right in sign). RPBE met it. Trends between faces are barely tested. No measured case had a halogen, a precursor or a large ligand, or was on Mo or a silicide.", "A random 162 steps were searched again on PET-MAD alone, about three times as hard and from another seed. In rev-vdW-DF2 its top was over 0.1 eV lower (about 14% of a typical barrier) in 24, and that much higher in 11. Only 10 of the lower ones were converged saddles that lead to the products, and those were at most 0.5 eV lower.", "As a test of the program alone, VASP made r²SCAN+rVV10 single points on the same structures for 1099 steps of smaller fragments without spin. Its barriers differed from our DFT code's by a mean 0.004 eV (0.6% of their mean size), and by at most 0.03."], "outcome": "The top is a saddle that was converged on DFT's forces, with a negative curvature along its mode. DFT relaxations from its two sides gave the structures before and after it. Those could stop at 0.05 eV/Å, so either may be a shelf and no true minimum.", "top_above_the_reactants_eV": {"rev-vdW-DF2": 0.63, "r²SCAN+rVV10": 0.65, "optB88-vdW": 0.72, "RPBE": 0.72, "range": "0.09 eV, 13% of their mean size (0.09 eV without RPBE)"}, "top_above_the_free_molecule_eV": {"rev-vdW-DF2": 0.26, "r²SCAN+rVV10": 0.2, "optB88-vdW": 0.32, "RPBE": 0.92, "range": "0.72 eV, 169% of their mean size (0.12 eV without RPBE)", "signs": "agree"}, "reaction_energy_eV": {"rev-vdW-DF2": -0.21, "r²SCAN+rVV10": -0.42, "optB88-vdW": 0.0, "RPBE": 0.14, "range": "0.56 eV, 291% of their mean size (0.42 eV without RPBE)", "signs": "differ, but only by RPBE's"}, "rates": {"about": "By transition-state theory, at kT/h over the highest in free energy of the top and the two sides, with no tunnelling, diffusion or count of equivalent paths. Where two fragments meet, a constant is per site, and is to be multiplied by both coverages. The adsorbate's atoms vibrate harmonically on a rigid slab, with imaginary modes and those under 50 cm⁻¹ raised to that, which understates the entropy of what is loosely bound.", "°C": [200, 300, 400], "forward": {"rev-vdW-DF2_zero_point_change_to_the_top_eV": -0.13, "rev-vdW-DF2_prefactor_over_the_top_at_300_°C_per_s": "3.7e+12", "log10_rate_constant_per_s": {"rev-vdW-DF2": [7.1, 8.1, 8.8], "r²SCAN+rVV10": [6.9, 8.0, 8.7], "optB88-vdW": [6.2, 7.4, 8.2], "RPBE": [6.2, 7.3, 8.2], "range": [0.9, 0.8, 0.6], "range_without_RPBE": [0.9, 0.7, 0.6]}}, "backward": {"rev-vdW-DF2_zero_point_change_to_the_top_eV": 0.04, "rev-vdW-DF2_prefactor_over_the_top_at_300_°C_per_s": "2.2e+14", "log10_rate_constant_per_s": {"rev-vdW-DF2": [4.9, 6.7, 7.9], "r²SCAN+rVV10": [2.5, 4.6, 6.2], "optB88-vdW": [6.2, 7.7, 8.8], "RPBE": [7.6, 8.9, 9.8], "range": [5.1, 4.3, 3.6], "range_without_RPBE": [3.7, 3.1, 2.6]}}, "from_the_gas": {"about": "Of an ideal gas that is trapped at every collision, and then either leaves or takes this step, on 15 sites a nm².", "collisions_per_site_and_s_at_10_Pa": [15000.0, 13000.0, 12000.0], "log10_chance_per_collision": {"rev-vdW-DF2": [-3.9, -3.5, -3.2], "r²SCAN+rVV10": [-3.2, -2.9, -2.7], "optB88-vdW": [-4.5, -4.0, -3.6], "RPBE": [-10.9, -9.3, -8.1], "range": [7.7, 6.4, 5.4], "range_without_RPBE": [1.3, 1.1, 0.9]}}}, "in_rev-vdW-DF2": {"apart": {"C2H6*": "no bond to the slab", "C2H5*": "C to 1 Al and 2 Ru; H to 1 Ru (×2); C to 1 Ru", "H*": "H to 2 Ru"}, "along_the_path": {"before": {"eV_against_the_top_on_the_structures_mesh": -0.6, "parting_C1–H4_Å": 1.13, "bonded": "no bond to the slab"}, "top": {"eV_against_the_top_on_the_structures_mesh": 0.0, "parting_C1–H4_Å": 1.58, "bonded": "C to 1 Ru; H to 1 Ru"}, "after": {"eV_against_the_top_on_the_structures_mesh": -0.76, "parting_C1–H4_Å": 2.97, "bonded": "C to 2 Ru; H to 1 Ru; H to 2 Ru"}}, "at_the_top": {"bonds_to_the_slab_Å": {"C1–Ru(s)": [2.33], "H4–Ru(s)": [1.68]}, "own_bonds_Å": {"C1–H2": 1.1, "C1–H3": 1.1, "C1–C5": 1.52, "C5–H6": 1.1, "C5–H7": 1.1, "C5–H8": 1.1}, "bader_charge_e": -0.18, "bader_charges_e": {"C1": -0.15, "H2": 0.01, "H3": 0.03, "H4": -0.07, "C5": 0.03, "H6": 0.0, "H7": -0.01, "H8": -0.01}, "work_function_eV": {"clean": 4.91, "with_it": 4.59}, "d_band_centre_of_the_bonded_atoms_when_clean_eV": -0.83, "largest_move_of_a_slab_atom_Å": 0.18, "wavenumbers_cm-1": "955i 31 58 91 180 230 332 452 659 876 950 1011 1126 1205 1357 1404 1427 1433 1739 2909 2958 2971 2977 3013", "structure_Å": "C1 0.00 0.00 2.46; H2 -1.00 -0.01 2.91; H3 0.38 1.03 2.52; H4 -0.59 -0.91 1.32; C5 0.92 -0.98 3.17; H6 0.93 -0.77 4.26; H7 1.96 -0.89 2.81; H8 0.61 -2.02 3.03; Ru(s) 0.01 0.13 0.13"}}, "notes": ["In RPBE the reactant lies above the free molecule at this structure, so that method's rates here mean little.", "No barrier was sought between the gas and its adsorbed state."], "run_times": ["a search for a fragment's poses with the learned potential PET-MAD (72 atoms): 177 s on 16 vCPUs (AMD EPYC).", "a search for a step's saddles with the learned potential PET-MAD (72 atoms): 422 s on 16 vCPUs (AMD EPYC).", "rev-vdW-DF2 search for a saddle and its ends in our DFT code, with the learned potential PET-MAD choosing the steps, 2 runs (72 atoms): 395 to 505 s each on 16 vCPUs (AMD EPYC, Intel Xeon).", "rev-vdW-DF2 relaxation of a slab in our DFT code (64 atoms): 22 s on 16 vCPUs (AMD EPYC).", "rev-vdW-DF2 single point on a slab in our DFT code, with a search for lower electronic states, 3 runs (64 to 72 atoms): 15 to 615 s each on 16 vCPUs (AMD EPYC, Intel Xeon).", "r²SCAN+rVV10 single point on a slab in our DFT code, with a search for lower electronic states, 2 runs (64 to 72 atoms): 107 to 202 s each on 16 vCPUs (AMD EPYC, Intel Xeon).", "optB88-vdW single point on a slab in our DFT code, with a search for lower electronic states, 2 runs (64 to 72 atoms): 29 to 53 s each on 16 vCPUs (AMD EPYC, Intel Xeon).", "RPBE single point on a slab in our DFT code, with a search for lower electronic states, 2 runs (64 to 72 atoms): 24 to 37 s each on 16 vCPUs (AMD EPYC, Intel Xeon).", "searches for saddles and their ends with a learned potential, and not DFT (72 atoms): 7 s on one shared H100.", "rev-vdW-DF2 force constants of an adsorbate by finite differences in our DFT code, 2 runs (72 atoms): 267 to 360 s each on 16 vCPUs (AMD EPYC, Intel Xeon)."]}